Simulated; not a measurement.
{"film": "amorphous In–Ga–Zn oxide (In:Ga:Zn = 4:2:3)", "defect": "an oxygen vacancy", "method": "Plane-wave PAW DFT in VASP 6.6.1, with the potentials In_d, Ga_d_GW, Zn, O and H, at 450 eV, in a periodic amorphous cell of about 72 metal atoms, made self-consistent at the one k-point (¼, ¼, ¼). Each run begins with a rough one in PBEsol, which in a charged cell gives a BRMIX warning, as it starts from neutral atoms. Every run is a single point at a structure that r²SCAN relaxed in our DFT code, in a cell that a learned potential had quenched. A defect's structure is a minimum from a search about one site. It needn't be the lowest there, nor its charge the stable one. The cell has one defect for about 100 O, and a uniform background cancels any charge. Its O are matched to the perfect film's by the least movement, which also names any vacant site, and a distance from the defect is from the nearest of that site and its H. r²SCAN and LAK are meta-GGAs, and HSE06 is a screened hybrid. A shift is a core electron's binding energy, as XPS sees it, less its element's mean in the perfect cell. An initial-state shift has no hole, and is that of the depth of r²SCAN's 1s level, for the metals too. A shift with the hole comes from the cost in total energy of taking an electron from one atom's O 1s, In 3d, Ga 2p or Zn 2p shell and out of the cell, while the valence electrons relax, without spin, and the atoms and the other core electrons are held. That cost less the 1s level's depth is set against its mean over eight O, or two atoms of that metal, drawn at random from the perfect cell, and the difference is added to the initial-state shift. A defect's cell is aligned with the perfect one on the levels of the half of the atoms that lie furthest from the defect. The atoms described are any hydroxyl's O, the nearest metal to any H on metal and, where electrons are trapped, the nearby metal or pair of metals whose spheres gain most s electrons in r²SCAN. Beside an H, those must also match the metals that hold the electrons in our DFT code. If that leaves no O or no metal, the most changed one is added, which is that within 4 Å whose 1s level the defect moves most, up or down. In, Ga and Zn count as bonded to O within 2.65, 2.35 and 2.5 Å, and to H within 2.45, 2.2 and 2.25, and H to O within 1.3.", "film's_making": "The film is modelled by 6 cubic, periodic and stoichiometric cells of 168 atoms, with no surface and no hydrogen of their own. A learned potential cooled each from a melt, at 10 K/ps from 1,900 to 700 K, at no pressure. 2 more of this film's cells were dropped for beginning to crystallise. r²SCAN relaxed the cells to zero pressure, though a cube keeps a shear stress of about 1 GPa, and aged them: it put a vacancy (neutral, and +2) or a proton at each O, or a hydride beside each metal atom, relaxed, undid that and relaxed again, and kept any form that was over 0.04 eV lower with no O–O or metal–metal bond. A wider search can still find lower ones. A sputtered or ALD film isn't made so, and its structure may differ.", "known_errors": "An initial-state shift can have the wrong sign beside a defect: in our first 450 or so defects, r²SCAN's hole added 0.4 to 1.0 eV at a hydroxyl, and took 0.3 to 1.0 eV from a metal with trapped electrons, 0.2 ± 0.1 from a hydride's metal and 0.1 ± 0.2 from an O beside a vacancy. Beside a charged defect that was alone, with no free carriers, the shifts would be roughly 0.2 eV higher for each positive charge and lower for each negative one, which can be 100% of them, and that isn't added. The few drawn atoms leave the zero of the shifts with a hole unsure by about 0.04 eV, or 8% of a shift of 0.5 eV. In five defects' cells, a cutoff of 600 eV or four k-points moved r²SCAN's shifts by at most 0.01 eV, or 2% of their mean size. Between gases, such shifts were within about 5% of those of PySCF with all electrons, though each metal had only two or three gases. No larger cell was tried, and no second code has repeated a film.", "lab_check": "Against hydroxyls' measured O 1s shifts in eight crystalline hydroxides and oxyhydroxides, r²SCAN's were 14% (0.16 eV) off on average, mostly too small, which passes our bar of 25%. LAK's and HSE06's were 12% off. In amorphous InGaZnO₄, ZnGa₂O₄ and ZnAl₂O₄, seven separations of O 1s from a metal's line, less the same in that metal's own oxide, were 92% (0.23 eV) off in r²SCAN, which misses that bar, though the sources themselves scatter by 0.1 to 0.3 eV. The shifts of metal–metal bonds in GaSe and InSe had the right sign and were 33% too small, but are too few for a test. No shift at a vacancy or a hydride was checked.", "series": "XPS shifts: oxygen vacancies in amorphous In–Ga–Zn oxide (In:Ga:Zn = 4:2:3)", "cell": {"name": "cell 1, site 121", "atoms_with_no_defect": "In32 Ga16 Zn24 O96", "side_Å": 12.83, "film's_density_g/cm³": 6.04}, "charge": "0", "metals_about_the_vacant_site_in_the_perfect_film": "In2Ga2", "atoms_within_4_Å_of_the_defect_or_described_below,_by_their_numbers_in_this_cell,_xyz_in_Å": "the vacant site: 0.00 0.00 0.00; Ga 46: -1.19 0.83 -0.49; Ga 37: 1.51 1.15 0.02; O 125: -0.53 0.19 -2.14; O 165: 1.69 -0.21 1.52; In 17: 0.10 -1.75 -1.64; In 12: 0.08 -1.51 1.98; O 160: -1.67 -0.40 2.18; O 117: -0.09 -2.86 0.31; O 115: -2.99 0.08 -0.59; O 100: 1.34 2.38 -1.48; O 134: -1.61 2.66 -0.41; O 132: 3.17 0.45 -0.72; O 133: 2.08 -2.31 -1.18; O 123: 1.87 2.44 1.38; Zn 69: 0.44 1.53 -3.11; O 73: -1.99 -2.40 -1.64; Zn 66: -0.71 3.26 1.45; In 29: -3.39 -1.05 1.21; In 15: 1.57 1.30 3.22; Ga 42: 3.20 -1.03 -1.84; O 157: -0.36 2.27 3.09; Zn 56: 3.35 -1.19 1.70", "about_this_form": ["In r²SCAN this form's highest filled level lies over the conduction edge or within 0.3 eV of it, so in a larger cell the band may take its electrons."], "atoms": [{"line": "O 1s of atom 117", "is": "the most changed O within 4 Å", "neighbours_(and_how_many_O_each_metal_has)": "Zn at 2.04 Å (4 O), In at 2.16 Å (5 O), In at 2.25 Å (5 O), In at 2.27 Å (6 O)", "from_the_defect_Å": 2.88, "in_the_perfect_film": "Zn at 2.01 Å (4 O), In at 2.12 Å (5 O), In at 2.21 Å (6 O), In at 2.33 Å (6 O)", "moved_from_there_Å": 0.11, "initial-state_shift_in_r²SCAN_eV": 0.18, "of_which_the_change_from_the_perfect_film_eV": 0.26, "shift_with_the_hole_eV": {"r²SCAN": -0.13, "LAK": -0.13, "HSE06": -0.15}}, {"line": "Ga 2p of atom 46", "is": "a metal with a share of the trapped electrons", "neighbours": "O at 1.88, 1.89 and 1.95 Å; nearest metal Ga at 2.77 Å", "from_the_defect_Å": 1.53, "in_the_perfect_film": "O at 1.84, 1.84, 1.86 and 1.89 Å; nearest metal In at 2.99 Å", "moved_from_there_Å": 0.48, "s_electrons_gained_in_r²SCAN": 0.09, "initial-state_shift_in_r²SCAN_eV": 0.22, "of_which_the_change_from_the_perfect_film_eV": 0.09, "shift_with_the_hole_eV": {"r²SCAN": -0.57, "LAK": -0.6, "HSE06": -0.65}}, {"line": "Ga 2p of atom 37", "is": "a metal with a share of the trapped electrons", "neighbours": "O at 1.91, 1.95, 1.95 and 2.03 Å; nearest metal Ga at 2.77 Å", "from_the_defect_Å": 1.9, "in_the_perfect_film": "O at 1.89, 1.90, 1.92, 1.95 and 2.14 Å; nearest metal Ga at 3.19 Å", "moved_from_there_Å": 0.14, "s_electrons_gained_in_r²SCAN": 0.06, "initial-state_shift_in_r²SCAN_eV": 0.35, "of_which_the_change_from_the_perfect_film_eV": 0.08, "shift_with_the_hole_eV": {"r²SCAN": -0.34, "LAK": -0.36, "HSE06": -0.41}}], "other_atoms_within_4_Å": {"columns": "the atom (and its neighbours), its distance from the defect in Å, its initial-state shift in r²SCAN, and the change in that from the perfect film, in eV", "rows": ["O 125 (InGaZn) 2.21 -0.17 0.24", "O 165 (In2GaZn) 2.28 0.34 0.21", "In 17 (5 O, was 6 O) 2.40 -0.06 0.09", "In 12 (5 O) 2.49 0.16 0.09", "O 160 (In3) 2.77 0.02 0.10", "O 115 (InGa2Zn) 3.05 0.29 -0.14", "O 100 (InGaZn) 3.11 -0.23 0.06", "O 134 (InGaZn2) 3.14 0.31 -0.15", "O 132 (InGa2) 3.28 0.43 -0.07", "O 133 (In2Ga) 3.33 -0.29 0.15", "O 123 (InGa2) 3.37 0.01 -0.09", "Zn 69 (4 O) 3.49 0.07 0.12", "O 73 (InGaZn2) 3.53 -0.09 0.04", "Zn 66 (4 O) 3.64 0.28 -0.07", "In 29 (5 O) 3.75 -0.23 -0.12", "In 15 (6 O) 3.81 0.20 0.18", "Ga 42 (4 O) 3.83 -0.17 0.05", "O 157 (In2Zn2) 3.85 -0.05 -0.08", "Zn 56 (4 O) 3.94 -0.02 0.15"]}, "initial-state_shifts_in_r²SCAN_of_the_cell's_95_O": {"mean_change_from_the_perfect_film_of_the_12_within_4_Å_eV": 0.04, "greatest_eV": {"here": 0.7, "at_the_same_sites_in_the_perfect_film": 0.69}, "number_over_+0.8_eV": {"here": 0, "at_the_same_sites_in_the_perfect_film": 0}}, "mean_seconds_for_one_hole_on_16_vCPUs,_with_the_last_two_starting_from_r²SCAN's_orbitals": {"the start in PBEsol": 235, "r²SCAN": 427, "LAK": 527, "HSE06": 2795}, "run_times": ["r²SCAN ground state, with core levels and field gradients, in VASP, 2 runs (167 to 168 atoms): 425 to 565 s each on 16 vCPUs (AMD EPYC, Intel Xeon).", "single points with a core hole in r²SCAN, then LAK, then HSE06, in VASP, 3 runs (167 atoms): 3,611 to 4,358 s each on 16 vCPUs (AMD EPYC).", "LAK ground state, with core levels and field gradients, in VASP (167 atoms): 943 s on 16 vCPUs (AMD EPYC).", "HSE06 ground state, with core levels and field gradients, in VASP (167 atoms): 4,550 s on 16 vCPUs (AMD EPYC)."]}